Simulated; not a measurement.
{"formula": "Ba3Sr4O7", "space_group": "Immm", "property": "point defect", "of": {"defect": "Ba vacancy", "site": ["Ba", "4i", 0, 0, 0.1451]}, "method": {"name": "r²SCAN supercell at one k-point, searched from several starting structures in PBEsol, corrected for its size, and set against HSE06's band edges", "program": "VASP 6.6.1, with our DFT code for the band edges and the permittivity, and pydefect 0.10.1 for the correction", "known_error": "This sort of defect wasn't checked systematically, but donors' levels deeper than 0.1 eV were 0.4 eV from measured ones on average, and anion vacancies' 0.6 eV, and localised holes were up to 0.8 eV too deep; formation energies were 0.5 eV off for Schottky and Frenkel pairs, nearly all in halides, and a like calculation of neutral oxygen vacancies was 0.8 eV off."}, "notes": ["At a charge of 0 or above, the vacancy's holes can bond the anions around it in many ways. So further starting structures brought those anions together, or moved one towards the empty site. The most promising new structures, if any, were also relaxed in r²SCAN, and count where it finds them clearly lower. A still lower one isn't ruled out.", "The remaining notes are on the crystal's structure and ground state.", "The gap in r²SCAN is typically 20 to 30% too narrow, by our tests."], "caution": "Some of these results are doubtful; see the notes after them.", "structure": {"cell": {"a": 3.763, "b": 5.336, "c": 26.466}, "sites": [["Ba", "2a", 0, 0, 0], ["Ba", "4i", 0, 0, 0.1451], ["Sr", "4i", 0, 0, 0.2852], ["Sr", "4i", 0, 0, 0.4282], ["O", "2d", 0.5, 0, 0.5], ["O", "4j", 0.5, 0, 0.0735], ["O", "4j", 0.5, 0, 0.2221], ["O", "4j", 0.5, 0, 0.3597]], "relaxed_in": "r²SCAN", "starting_structure": "a calculated one from the Materials Project"}, "values": {"host_band_gap_eV": 3.86, "stable_charges": [0, -1, -2], "further_charges_may_be_stable": true, "transition_levels": [{"charges": "0/-1", "above_valence_band_eV": null, "below_conduction_band_eV": null}, {"charges": "-1/-2", "above_valence_band_eV": 0.87, "below_conduction_band_eV": 2.99, "kind": "hole localised at the defect"}], "formation_energy_with_fermi_level_at_valence_band_top_eV": {"0": 3.18, "-1": 3.27, "-2": 4.14}, "formation_energy_with_fermi_level_in_mid_gap_eV": 0.28, "growth_for_these_energies": {"favours_the_defect": "most", "chemical_potentials_from_elements_at_0_K_eV": {"Ba": -4.42}, "in_equilibrium_with": ["the phases into which the crystal would decompose, in its place", "O₂ gas at 1000 K and 1 bar", "solid BaO from the Materials Project"]}, "opposite_growth": {"chemical_potentials_from_elements_at_0_K_eV": {"Ba": -0.06}, "in_equilibrium_with": ["the phases into which the crystal would decompose, in its place", "solid BaO from the Materials Project", "solid Ba₂O from our own calculations"], "adds_to_formation_energy_eV": 4.36}, "unpaired_electrons": {"0": 0, "-1": 1, "-2": 0}, "capture_of_a_carrier": {"charge_before": -1, "captures": "electron", "zero_phonon_line_eV": 2.99, "relaxation_energy_eV": 0.84, "mean_phonon_energy_meV": 39, "huang_rhys_factor": 21.7, "classical_barrier_to_nonradiative_capture_eV": 1.37, "emission_peak_if_radiative_eV": 2.15, "emission_width_at_300_K_eV": 0.53}}, "ground_state": {"method": "r²SCAN", "program": "our DFT code", "energy_above_hull_meV_per_atom": 36, "magnetic_order": "none"}, "notes_on_the_results": {"notes": ["Charges from +2 to −2 were calculated, in a supercell of 84 atoms whose images lie 11.3 Å apart. There, at one mean-value k-point, away from Γ, VASP relaxed 18 defect structures with PBEsol, and then, with r²SCAN, the best at each charge that the defect held. A relaxation stops, often at its first step in the second functional, once it is predicted to gain under 4 meV more in the first or 8 meV in the second, and that gain is counted. One that runs out of steps may have up to 50 meV left. The size correction (after Kumagai and Oba) uses a static permittivity of 28 to 43 by axis. Of two sites it is on the one that is lowest at a charge of −2, by 0.16 eV in PBEsol. Its other charges were started only there, and on another site its levels may differ.", "Aligned by the mean electrostatic potential, HSE06's valence-band top lies 0.75 eV below r²SCAN's, and its conduction-band bottom 0.33 eV above r²SCAN's, whose gap is 2.78 eV with the supercell's settings. Unless it is said below, a deep level stays put while those edges move, so its depth changes by that edge's shift.", "The level (0/−1) isn't settled, since if the localised hole comes out too deep, it comes out too near the valence band. The crossing (0/−2) doesn't depend on that, and lies 0.48 eV above the valence-band top. At the level (−1/−2) the hole is localised on a single O (one with 1 Ba and 4 Sr neighbours). Its energy is taken from the orbital that it empties, in the distorted cell with that orbital filled, since r²SCAN would spread it out, and moves with the valence-band top from r²SCAN to HSE06.", "At a charge of −2, its 6 nearest O (at first 2.67 to 2.77 Å away) move about 0.15 Å outwards. At a charge of 0, one O atom nearby moves 2.4 Å, and then has 1 O at 1.51 Å. At a charge of −1 the defect has the localised hole. 73% of its orbital is on one O, with 12% on another O and 8% on one Ba, up to 5.1 Å away. The first O's 4 bonds to Sr, of 2.54 to 2.64 Å, lengthen by between 0.10 and 0.16 Å, and its bond to Ba, of 2.60 Å, shortens by 0.03 Å.", "These energies put the crystal 36 meV per atom above its competing phases of other formulas, so it is taken as level with them, which narrows the chemical potentials' range or fixes them.", "At a charge of −1 the defect can capture an electron from the conduction-band bottom, which frees 2.99 eV. The atoms then move, by 2.9 amu^½ Å in mass-weighted distance, and give 0.84 eV to phonons, so the emission peaks at 2.15 eV. Of that relaxation, 0.36 eV is the correction for the cell's size, mostly for the ions' polarisation beyond it. The motion and its forces are only those within the cell. By the forces that set off that motion, the phonons' mean energy is 39 meV, and so the Huang–Rhys factor is 22. That makes the band 0.43 eV wide at half its height in the cold, and 0.53 eV at 300 K. The two states' parabolas cross 1.4 eV up, which is the classical barrier to capture without light. Any error in HSE06's gap passes into these energies. Stiff modes rule the phonons' mean energy, so the Huang–Rhys factor is a lower bound. In our tests in GaN, this method's emission peaks were 0.15 to 0.9 eV too low.", "With the Fermi level at the valence-band top, Sr on Ba's site and a distant vacancy of Sr together cost 1.3 eV less, so there this vacancy may turn into such a pair. By this method a hole also traps itself in the perfect crystal, by 0.36 eV, so no more than the rest of its depth binds it to the defect.", "These numbers aren't settled, and are only for information. Counted from the valence-band top, the runs put the level (0/−1) at 0.09 eV.", "O₂ is taken as no richer than at 1000 K and 1 bar, and all else is at 0 K. With the Fermi level less than 1.79 eV below the conduction-band bottom its energy is below zero, so it would form until it had pushed the Fermi level back.", "Only the nearest neighbours are listed, so longer bonds may be left out. HSE06 often makes so wide a gap too narrow, by a few tenths of an eV or, in the widest, by over 2 eV, so levels may lie further from one edge or both than is given, and one just inside the true gap may be missed. The edges' error also passes into the formation energies of charged states, and of those with a shallow or localised carrier."]}, "run_times": {"this_property": ["Our DFT code, r²SCAN single point (14 atoms, 48 k-points): 7 s on 4 vCPUs (Intel Xeon 6975P-C).", "Our DFT code, HSE06 single point with band energies (14 atoms, 49 k-points, bands at 3 k-points): 86 s on 16 vCPUs (AMD EPYC).", "Our DFT code, r²SCAN single point with band energies (14 atoms, 120 k-points, bands at 4 k-points): 12 s on 4 vCPUs (Intel Xeon 6975P-C).", "Our DFT code, r²SCAN DFPT Γ-point phonons, permittivity and Born charges with their ground state (14 atoms, 49 k-points, further k-points of its own for the field's response): 91 s on 4 vCPUs (Intel Xeon 6975P-C).", "pydefect, finite-size charge corrections, 22 runs: 2 to 10 s each on 4 vCPUs, summing to 86 s.", "Its runs, timed or not, include those on the perfect crystal, and any on an element, but not those behind its hull of competing phases."]}}